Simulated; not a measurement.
{"formula": "MgNi2O3", "space_group": "Immm", "property": "magnetic ground state among collinear orders", "method": {"name": "r²SCAN+U (U = 2.4 eV on Ni)", "program": "dft", "known_error": "On oxides and halides with a U in our tests, it told rightly whether a magnet has a net moment or is an antiferromagnet in 158 of 184, missed measured ordered moments by 0.3 μB on average, and gave an order to 10 of 11 that really have none. Its competing phases and elements may have used one too. Put on one zero, their energies agreed within 0.13 meV per atom in nine of ten, but about one magnetic run in fifty ended in another state."}, "notes": ["The moments are spins alone, and a site's is that within a sphere whose radius is about 0.4 of its atom's shortest bond.", "A label such as O2 counts that element's sites, in the structure's order.", "In our tests on oxides of divalent Mn or Ni, the gap in r²SCAN with a U was mostly too narrow, by up to 1.8 eV."], "caution": "Some of these results are doubtful; see the notes after them.", "values": {"magnetic_order": "antiferromagnetic", "kind_of_order_is_decided_in_this_method": true, "net_moment_μB_per_formula_unit": 0.0, "site_moments_μB": {"Ni": [1.67, -1.67], "O2": [0.08, -0.08]}, "list_of_orders": [{"order": "the ground state's order (spins opposed in half of the Ni–Ni pairs at 2.96 Å, 1/3 at 2.98 Å and all at 4.21 Å)", "energy_meV_per_magnetic_atom": -78}, {"order": "spins opposed in half of the Ni–Ni pairs at 2.96 Å, 2/3 at 2.98 Å and all at 4.21 Å", "energy_meV_per_magnetic_atom": -76}, {"order": "spins opposed in none of the Ni–Ni pairs at 2.96 Å, 1/3 at 2.98 Å and half at 4.21 Å", "energy_meV_per_magnetic_atom": -42}, {"order": "spins opposed in half of the Ni–Ni pairs at 2.96 Å, none at 2.98 Å and half at 4.21 Å", "energy_meV_per_magnetic_atom": -41}, {"order": "parallel spins", "energy_meV_per_magnetic_atom": 0}]}, "structure": {"cell": {"a": 2.97, "b": 4.188, "c": 8.854}, "sites": [["Mg", "2a", 0, 0, 0], ["Ni", "4i", 0, 0, 0.3326], ["O", "2d", 0.5, 0, 0.5], ["O", "4j", 0.5, 0, 0.166]], "relaxed_in": "r²SCAN+U (U = 2.4 eV on Ni)", "starting_structure": "a calculated one from the Open Quantum Materials Database"}, "ground_state": {"method": "r²SCAN+U", "program": "dft", "energy_above_hull_meV_per_atom": 3}, "notes_on_the_results": {"notes": ["By their coarse meshes of k-points, the list's energies can be several meV off.", "Spins are opposed in 3/7 of the Ni–Ni pairs at 2.96 Å and in all at 4.19 Å. The spins form (011) layers 1.3 to 2.5 Å apart, two up and two down. The pairs that O bridges at over 140° are Ni–O–Ni at 4.19 Å (179 to 180°), all opposed.", "This is the lowest state found from 11 collinear starts. The list's distances and energies, per Ni, are from rougher runs with fewer k-points, on the structure relaxed from parallel spins. With the two compared states relaxed and with the full k-points, this state lies 79 meV per Ni below parallel spins. The list leaves out further states, from −35 up."]}}